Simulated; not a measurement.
{"formula": "RuBi4Cl2", "space_group": "I4/m", "property": "refractive index and optical absorption", "method": {"name": "r²SCAN+rVV10 by independent particles, moved to HSE06's gap, without excitons, local fields, phonons or spin–orbit coupling", "program": "dft", "known_error": "In our tests on 54 crystals with direct gaps over 1.2 eV, it missed the refractive index measured below the gap by 3% on average, while Abbe numbers were about a quarter too high, and absorption near the edge was often only half the measured."}, "notes": ["If p, d or f levels of Bi form a band edge, spin–orbit coupling mixes them, which can brighten a weak or forbidden transition, though not one that parity forbids, and can shrink the spread between polarisations.", "The onsets share the error of HSE06's gap. In our tests on 13 compounds of Ru, Rh or Os without moments, to which it gave under 2.3 eV, HSE06's gap was always wider than the measured one, by 0.35 eV on average.", "Coordinates of k are in the reciprocal axes of the conventional cell.", "The remaining notes are on the crystal's structure and ground state.", "The ground state's two gaps alone don't show whether spin–orbit coupling has inverted the bands.", "Without spin–orbit coupling, the gap in r²SCAN+rVV10 of a compound of Pb, Bi or Po can be far wider than the real one, as it is in PbTe and Bi₂Te₃."], "caution": "Some of these results are doubtful; see the notes after them.", "values": {"refractive_index_at_long_wavelengths": 3.37, "electronic_permittivity": 11.4, "refractive_index_at_589_nm": 4.06, "refractive_index_at_589_nm_by_polarisation": {"across c": 3.98, "along c": 4.27}, "birefringence_at_long_wavelengths": 0.147, "birefringence_at_589_nm": 0.291, "abbe_number": null, "onset_of_direct_absorption_at_1_per_μm_eV": 1.42, "onset_above_band_gap_eV": 0.31, "onset_of_direct_absorption_at_10_per_μm_eV": 1.8, "direct_absorption_at_589_nm_per_μm": 20, "efficiency_of_an_ideal_solar_cell_0.5_μm_thick_by_direct_absorption_percent": 24.9}, "structure": {"cell": {"a": 11.086, "c": 6.759}, "sites": [["Ru", "4e", 0, 0, 0.209], ["Bi", "8h", 0.1133, 0.1821, 0], ["Bi", "8h", 0.3116, 0.4604, 0], ["Cl", "8h", 0.0803, 0.6519, 0]], "relaxed_in": "r²SCAN+rVV10", "starting_structure": "a calculated one, made by putting other elements into a structure from the Materials Project or the Crystallography Open Database and relaxing it with the learned potential PET-OMat"}, "ground_state": {"method": "r²SCAN+rVV10", "program": "dft", "energy_above_hull_meV_per_atom": 6, "magnetic_order": "none"}, "notes_on_the_results": {"notes": ["Every transition is moved up by 0.44 eV, which makes the least direct gap 1.14 eV, as in HSE06. That is also its band gap, to within 0.02 eV.", "The transition across r²SCAN+rVV10's least direct gap, at the zone-boundary point k = (0.5, 0.5, 0), is forbidden or nearly so: its Kane energy 2|p|²/m is under 0.01 eV. The first transition at that point whose mean Kane energy is 1 eV or more lies 1.83 eV higher.", "Some polarisation reaches 1 per μm at 1.41 eV, and at 1.51 eV all of them do, a spread of 0.09 eV. By axis, it is first reached at 1.41 eV across c and 1.51 eV along c.", "Up to 8 eV, the mean ε₂, smoothed by 0.1 eV, has a peak of 13 at 4.0 eV.", "Light of 589 nm lies above the direct gap, so the index there is the real part of a complex one, which we haven't tested and which can change fast with the wavelength. The mean index doesn't rise from 656 nm to 486, where it is 4.19 and 3.89, so it has no Abbe number.", "Sunlight (AM1.5G) offers 43.8 mA/cm² above the band gap of 1.12 eV, of which a film 500 nm thick on a mirror, with no reflection at its front, absorbs 33.0. With only the radiative loss of a perfect absorber with that gap, a film's efficiency would be 24.9%.", "Spin–orbit coupling, which is left out, narrows the least direct gap by 0.11 eV, and may move the onsets by as much.", "The remaining notes are on the crystal's structure and ground state.", "The crystal's relaxation moved far from the starting structure.", "The crystal's strongest bonds, judged by their lengths, formed chains before its relaxation, and now form a three-dimensional network.", "The crystal lies 6 meV per atom above another structure of this formula, one built by analogy with a form of RuBi₄I₂, in space group P-1."]}, "run_times": {"this_property": ["HSE06 single point with band energies (14 atoms, 45 k-points, bands at 3 k-points): 23 s on 16 vCPUs (AMD EPYC).", "HSE06 single point (14 atoms, 45 k-points): 19 s on 16 vCPUs (AMD EPYC).", "r²SCAN+rVV10 single point with independent-particle optics (14 atoms, 96 k-points, 48-point k-mesh for the optics, 173 bands, k·p interpolation between the k-points): 55 s on 4 vCPUs (AMD EPYC).", "r²SCAN+rVV10 single point with independent-particle optics (14 atoms, 96 k-points, 1 k-point for the optics, 33 empty bands): 38 s on 4 vCPUs (AMD EPYC).", "Together these used 17 vCPU-minutes."]}}